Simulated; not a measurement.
{"formula": "MgCO3", "space_group": "R-3c", "property": "the elastic constants, and the bulk, shear and Young's moduli", "method": {"name": "small strains, starting from the crystal as relaxed in LDA", "program": "our DFT code", "run_in": "LDA", "as_run": ["Our DFT code strained the relaxed crystal, in LDA."], "by_quantity": ["bulk modulus: LDA, Hill's mean"], "in_general": "The cell is strained slightly along each independent direction, its atoms are relaxed, and the elastic constants are read from the stresses, in the ground state's own method and magnetic order. The moduli are Hill's means for a dense polycrystal at 0 K. They say how a perfect crystal gives at first, and nothing of when it yields or breaks. Our DFT code, VASP or ABINIT gives the forces and stresses, and our own scripts fit the constants to them. Outside our DFT code they also relax the atoms, and they correct VASP's stress for its cutoff."}, "notes": ["Our DFT code strained the relaxed crystal, in LDA."], "values": {"bulk_modulus_in_GPa": 126, "shear_modulus_in_GPa": 73, "Young's_modulus_in_GPa": 183}, "structure": {"cell": {"a": 4.598, "c": 14.593}, "sites": [["Mg", "6b", 0, 0, 0], ["C", "6a", 0, 0, 0.25], ["O", "18e", 0.2784, 0, 0.25]], "relaxed_in": "LDA", "starting_structure": "a measured one from the Crystallography Open Database"}, "notes_on_the_results": {"notes": ["Elastic constants in GPa (atoms relaxed under strains of about 1%, x along a and y in the plane of a and b): C₁₁ = 280, C₁₂ = 83.9, C₁₃ = 69.8, C₃₃ = 164, C₄₄ = 62.5, C₁₄ = 24.6.", "A polycrystal, by Hill's mean: bulk modulus 126 GPa, shear modulus 73.0 GPa, Young's modulus 183 GPa, Poisson's ratio 0.26."]}, "run_times": {"this_calculation": ["Our DFT code, LDA relaxation in a fixed cell for the elastic constants, 4 runs (10 atoms, 200 k-points): from 37 s (5 steps) to 46 s (6 steps) on 4 vCPUs (Intel Xeon), summing to 2.6 min."]}}